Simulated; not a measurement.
{"material": "amorphous La₀.₈Zr₀.₂O₀.₉₇N₀.₄₂ on GaN", "family": "amorphous insulators on GaN and silicon carbide", "design": {"channel": "GaN", "host": "La", "guest": "Zr", "share": 0.2, "nitrogen": 0.3}, "what": "one periodic stack of amorphous La₀.₈Zr₀.₂O₀.₉₇N₀.₄₂ and GaN(0001), with two interfaces", "formula": "Ga120La33Zr8H18N139O46", "method": "Quenched from the melt with the learned potential PET-MAD, and partly relaxed in r²SCAN with the channel's inner planes held. The barriers use this stack's line-up, HSE06 edges for the channel, and dielectric-dependent PBE0 edges for the vibrating glass. The channel is two mirrored halves, whose backs are capped with hydrogen and face each other across a gap.", "check_against_measurements": {"summary": "Barriers for holes were compared with 18 photoemission values from three groups, mostly of simple oxides on GaN. A change of insulator within one group's values was 0.63 eV off, against 1.03 eV for predicting no change, but among the metal oxides alone it was hardly better than predicting no change. Barriers for electrons failed the same check (1.6 eV off, no better than no change), and oxynitrides, the interface's own dipole and the other properties are unchecked.", "properties": {"barrier for holes": {"bar": "missed, with an error in a change of 0.63 eV, where 0.5 was allowed and predicting no change gives 1.03", "least_change_taken_as_resolved": "0.65 eV"}}, "failed": {"barrier for electrons": "an error in a change of 1.63 eV, against a bar of 0.50 and 1.60 for predicting no change"}}, "known_limit": "Against 12 measured cases on GaN and SiC, ten of this method's conduction edges were within about 0.8 eV, as often high as low. MgO's was about 3 eV too low, and that of an oxide of Al and Ti 1.5 eV too high. So a change in the barrier for electrons between insulators was no better than predicting none.", "caveats": ["By our own rule, a cell is partly crystallised if its cations' strongest Bragg peak is over half a perfect crystal's. Glassy ones have 0.15 to 0.4 of it, and some lie between.", "The hybrid's gaps of these glasses can miss those of real films by about 2 eV either way. Silica's is 9.9 eV against a measured 8.9 (Afanas'ev and Stesmans, 2000), and MgO's barriers on GaN are 2.3 eV for holes and 0.1 for electrons, against a measured 1.2 and 2.8 (Supardan and colleagues, 2019)."], "against_photoemission": "This very pair wasn't compared. In the check's La₂O₃ on GaN, the barrier for holes is 0.97 eV below one group's measured value. Nitrogen moves the valence edge, and this design may miss by another amount.", "quench_ps": 13.8, "partly_crystallised": false, "strongest_bragg_peak_of_the_cations": 0.313, "barriers_ev": {"electrons": 1.197, "holes": -1.008}, "r2scan_gap_at_one_k_point_ev": 0.624, "largest_force_left_ev_angstrom": 0.092, "structure_from_learned_potential": {"lattice_angstrom": [[9.567, 5.524, 0.0], [-9.567, 5.524, 0.0], [0.0, 0.0, 49.343]], "sites_fractional": [["Ga", 0.9996, 0.4984, 0.5707], ["Ga", 0.1753, 0.8566, 0.5706], ["Ga", 0.0294, 0.0061, 0.5662], ["Ga", 0.1727, 0.3401, 0.5688], ["Ga", 0.3433, 0.6931, 0.5706], ["Ga", 0.3204, 0.1548, 0.5683], ["Ga", 0.5, 0.5072, 0.5708], ["Ga", 0.6816, 0.8388, 0.5683], ["Ga", 0.4937, 0.9822, 0.57], ["Ga", 0.659, 0.3208, 0.5725], ["Ga", 0.8396, 0.6639, 0.5689], ["Ga", 0.8377, 0.1644, 0.5599], ["N", 0.1659, 0.675, 0.5589], ["N", 0.3445, 0.0041, 0.5538], ["N", 0.1742, 0.1798, 0.5531], ["N", 0.3349, 0.5143, 0.5573], ["N", 0.515, 0.8345, 0.5541], ["N", 0.4956, 0.3316, 0.5585], ["N", 0.6726, 0.6666, 0.5566], ["N", 0.8521, 0.0036, 0.5552], ["N", 0.6645, 0.1575, 0.5569], ["N", 0.8283, 0.4897, 0.5573], ["N", 0.9999, 0.8285, 0.554], ["N", 0.0038, 0.3362, 0.5556], ["Ga", 0.1669, 0.6686, 0.5174], ["Ga", 0.3344, 0.0004, 0.5153], ["Ga", 0.168, 0.1687, 0.5146], ["Ga", 0.3345, 0.5029, 0.517], ["Ga", 0.5012, 0.8332, 0.5154], ["Ga", 0.4991, 0.3332, 0.5175], ["Ga", 0.6673, 0.6661, 0.5166], ["Ga", 0.8352, 0.9976, 0.5148], ["Ga", 0.663, 0.1655, 0.5159], ["Ga", 0.8323, 0.4983, 0.5171], ["Ga", 0.9997, 0.8315, 0.5152], ["Ga", 0.0033, 0.3364, 0.5152], ["N", 0.0, 0.5, 0.503], ["N", 0.1667, 0.8333, 0.503], ["N", 0.0, 0.0, 0.503], ["N", 0.1667, 0.3333, 0.503], ["N", 0.3333, 0.6667, 0.503], ["N", 0.3333, 0.1667, 0.503], ["N", 0.5, 0.5, 0.503], ["N", 0.6667, 0.8333, 0.503], ["N", 0.5, 0.0, 0.503], ["N", 0.6667, 0.3333, 0.503], ["N", 0.8333, 0.6667, 0.503], ["N", 0.8333, 0.1667, 0.503], ["Ga", 0.0, 0.5, 0.4634], ["Ga", 0.1667, 0.8333, 0.4634], ["Ga", 0.0, 0.0, 0.4634], ["Ga", 0.1667, 0.3333, 0.4634], ["Ga", 0.3333, 0.6667, 0.4634], ["Ga", 0.3333, 0.1667, 0.4634], ["Ga", 0.5, 0.5, 0.4634], ["Ga", 0.6667, 0.8333, 0.4634], ["Ga", 0.5, 0.0, 0.4634], ["Ga", 0.6667, 0.3333, 0.4634], ["Ga", 0.8333, 0.6667, 0.4634], ["Ga", 0.8333, 0.1667, 0.4634], ["N", 0.1667, 0.6667, 0.4504], ["N", 0.3333, 1.0, 0.4504], ["N", 0.1667, 0.1667, 0.4504], ["N", 0.3333, 0.5, 0.4504], ["N", 0.5, 0.8333, 0.4504], ["N", 0.5, 0.3333, 0.4504], ["N", 0.6667, 0.6667, 0.4504], ["N", 0.8333, 1.0, 0.4504], ["N", 0.6667, 0.1667, 0.4504], ["N", 0.8333, 0.5, 0.4504], ["N", 0.0, 0.8333, 0.4504], ["N", 1.0, 0.3333, 0.4504], ["Ga", 0.1667, 0.6667, 0.4107], ["Ga", 0.3333, 1.0, 0.4107], ["Ga", 0.1667, 0.1667, 0.4107], ["Ga", 0.3333, 0.5, 0.4107], ["Ga", 0.5, 0.8333, 0.4107], ["Ga", 0.5, 0.3333, 0.4107], ["Ga", 0.6667, 0.6667, 0.4107], ["Ga", 0.8333, 1.0, 0.4107], ["Ga", 0.6667, 0.1667, 0.4107], ["Ga", 0.8333, 0.5, 0.4107], ["Ga", 0.0, 0.8333, 0.4107], ["Ga", 1.0, 0.3333, 0.4107], ["N", 0.0, 0.5, 0.3977], ["N", 0.1667, 0.8333, 0.3977], ["N", 0.0, 0.0, 0.3977], ["N", 0.1667, 0.3333, 0.3977], ["N", 0.3333, 0.6667, 0.3977], ["N", 0.3333, 0.1667, 0.3977], ["N", 0.5, 0.5, 0.3977], ["N", 0.6667, 0.8333, 0.3977], ["N", 0.5, 0.0, 0.3977], ["N", 0.6667, 0.3333, 0.3977], ["N", 0.8333, 0.6667, 0.3977], ["N", 0.8333, 0.1667, 0.3977], ["Ga", 0.0, 0.5, 0.3581], ["Ga", 0.1667, 0.8333, 0.3581], ["Ga", 0.0, 0.0, 0.3581], ["Ga", 0.1667, 0.3333, 0.3581], ["Ga", 0.3333, 0.6667, 0.3581], ["Ga", 0.3333, 0.1667, 0.3581], ["Ga", 0.5, 0.5, 0.3581], ["Ga", 0.6667, 0.8333, 0.3581], ["Ga", 0.5, 0.0, 0.3581], ["Ga", 0.6667, 0.3333, 0.3581], ["Ga", 0.8333, 0.6667, 0.3581], ["Ga", 0.8333, 0.1667, 0.3581], ["N", 0.1667, 0.6667, 0.3451], ["N", 0.3333, 1.0, 0.3451], ["N", 0.1667, 0.1667, 0.3451], ["N", 0.3333, 0.5, 0.3451], ["N", 0.5, 0.8333, 0.3451], ["N", 0.5, 0.3333, 0.3451], ["N", 0.6667, 0.6667, 0.3451], ["N", 0.8333, 1.0, 0.3451], ["N", 0.6667, 0.1667, 0.3451], ["N", 0.8333, 0.5, 0.3451], ["N", 0.0, 0.8333, 0.3451], ["N", 1.0, 0.3333, 0.3451], ["H", 0.3333, 1.0, 0.3244], ["H", 0.1667, 0.1667, 0.3244], ["H", 0.3333, 0.5, 0.3244], ["H", 0.5, 0.8333, 0.3244], ["H", 0.6667, 0.6667, 0.3244], ["H", 0.6667, 0.1667, 0.3244], ["H", 0.8333, 0.5, 0.3244], ["H", 0.0, 0.8333, 0.3244], ["H", 1.0, 0.3333, 0.3244], ["Ga", 0.9988, 0.5075, 0.9978], ["Ga", 0.1783, 0.8397, 0.0004], ["Ga", 0.0016, 0.9962, 0.9973], ["Ga", 0.1685, 0.3452, 0.9966], ["Ga", 0.3297, 0.6667, 0.0087], ["Ga", 0.3331, 0.1742, 0.0073], ["Ga", 0.5056, 0.5051, 0.9993], ["Ga", 0.6617, 0.8317, 0.9976], ["Ga", 0.4982, 0.0021, 0.0078], ["Ga", 0.6658, 0.3365, 0.001], ["Ga", 0.8341, 0.6696, 0.9999], ["Ga", 0.8334, 0.1669, 0.9987], ["N", 0.1644, 0.6678, 0.0143], ["N", 0.3361, 0.0091, 0.0154], ["N", 0.1638, 0.1727, 0.0108], ["N", 0.3368, 0.5024, 0.0132], ["N", 0.4984, 0.8353, 0.014], ["N", 0.5003, 0.3387, 0.0143], ["N", 0.6677, 0.6718, 0.013], ["N", 0.833, 0.9984, 0.011], ["N", 0.6672, 0.1679, 0.0132], ["N", 0.832, 0.5013, 0.0131], ["N", 0.0067, 0.8347, 0.0126], ["N", 0.999, 0.3374, 0.0113], ["Ga", 0.1634, 0.6659, 0.0539], ["Ga", 0.3318, 0.9996, 0.0551], ["Ga", 0.1631, 0.167, 0.0526], ["Ga", 0.3336, 0.4972, 0.0534], ["Ga", 0.5023, 0.8334, 0.0547], ["Ga", 0.502, 0.3359, 0.0539], ["Ga", 0.6674, 0.6676, 0.0524], ["Ga", 0.8334, 0.9995, 0.0514], ["Ga", 0.6696, 0.1692, 0.0536], ["Ga", 0.8342, 0.5011, 0.0525], ["Ga", 0.0, 0.8333, 0.0522], ["Ga", 1.0, 0.3344, 0.0515], ["N", 0.0, 0.5, 0.0656], ["N", 0.1667, 0.8333, 0.0656], ["N", 0.0, 0.0, 0.0656], ["N", 0.1667, 0.3333, 0.0656], ["N", 0.3333, 0.6667, 0.0656], ["N", 0.3333, 0.1667, 0.0656], ["N", 0.5, 0.5, 0.0656], ["N", 0.6667, 0.8333, 0.0656], ["N", 0.5, 0.0, 0.0656], ["N", 0.6667, 0.3333, 0.0656], ["N", 0.8333, 0.6667, 0.0656], ["N", 0.8333, 0.1667, 0.0656], ["Ga", 0.0, 0.5, 0.1053], ["Ga", 0.1667, 0.8333, 0.1053], ["Ga", 0.0, 0.0, 0.1053], ["Ga", 0.1667, 0.3333, 0.1053], ["Ga", 0.3333, 0.6667, 0.1053], ["Ga", 0.3333, 0.1667, 0.1053], ["Ga", 0.5, 0.5, 0.1053], ["Ga", 0.6667, 0.8333, 0.1053], ["Ga", 0.5, 0.0, 0.1053], ["Ga", 0.6667, 0.3333, 0.1053], ["Ga", 0.8333, 0.6667, 0.1053], ["Ga", 0.8333, 0.1667, 0.1053], ["N", 0.1667, 0.6667, 0.1182], ["N", 0.3333, 1.0, 0.1182], ["N", 0.1667, 0.1667, 0.1182], ["N", 0.3333, 0.5, 0.1182], ["N", 0.5, 0.8333, 0.1182], ["N", 0.5, 0.3333, 0.1182], ["N", 0.6667, 0.6667, 0.1182], ["N", 0.8333, 1.0, 0.1182], ["N", 0.6667, 0.1667, 0.1182], ["N", 0.8333, 0.5, 0.1182], ["N", 0.0, 0.8333, 0.1182], ["N", 1.0, 0.3333, 0.1182], ["Ga", 0.1667, 0.6667, 0.1579], ["Ga", 0.3333, 1.0, 0.1579], ["Ga", 0.1667, 0.1667, 0.1579], ["Ga", 0.3333, 0.5, 0.1579], ["Ga", 0.5, 0.8333, 0.1579], ["Ga", 0.5, 0.3333, 0.1579], ["Ga", 0.6667, 0.6667, 0.1579], ["Ga", 0.8333, 1.0, 0.1579], ["Ga", 0.6667, 0.1667, 0.1579], ["Ga", 0.8333, 0.5, 0.1579], ["Ga", 0.0, 0.8333, 0.1579], ["Ga", 1.0, 0.3333, 0.1579], ["N", 0.0, 0.5, 0.1709], ["N", 0.1667, 0.8333, 0.1709], ["N", 0.0, 0.0, 0.1709], ["N", 0.1667, 0.3333, 0.1709], ["N", 0.3333, 0.6667, 0.1709], ["N", 0.3333, 0.1667, 0.1709], ["N", 0.5, 0.5, 0.1709], ["N", 0.6667, 0.8333, 0.1709], ["N", 0.5, 0.0, 0.1709], ["N", 0.6667, 0.3333, 0.1709], ["N", 0.8333, 0.6667, 0.1709], ["N", 0.8333, 0.1667, 0.1709], ["Ga", 0.0, 0.5, 0.2105], ["Ga", 0.1667, 0.8333, 0.2105], ["Ga", 0.0, 0.0, 0.2105], ["Ga", 0.1667, 0.3333, 0.2105], ["Ga", 0.3333, 0.6667, 0.2105], ["Ga", 0.3333, 0.1667, 0.2105], ["Ga", 0.5, 0.5, 0.2105], ["Ga", 0.6667, 0.8333, 0.2105], ["Ga", 0.5, 0.0, 0.2105], ["Ga", 0.6667, 0.3333, 0.2105], ["Ga", 0.8333, 0.6667, 0.2105], ["Ga", 0.8333, 0.1667, 0.2105], ["N", 0.1667, 0.6667, 0.2235], ["N", 0.3333, 1.0, 0.2235], ["N", 0.1667, 0.1667, 0.2235], ["N", 0.3333, 0.5, 0.2235], ["N", 0.5, 0.8333, 0.2235], ["N", 0.5, 0.3333, 0.2235], ["N", 0.6667, 0.6667, 0.2235], ["N", 0.8333, 1.0, 0.2235], ["N", 0.6667, 0.1667, 0.2235], ["N", 0.8333, 0.5, 0.2235], ["N", 0.0, 0.8333, 0.2235], ["N", 1.0, 0.3333, 0.2235], ["H", 0.3333, 1.0, 0.2442], ["H", 0.1667, 0.1667, 0.2442], ["H", 0.3333, 0.5, 0.2442], ["H", 0.5, 0.8333, 0.2442], ["H", 0.6667, 0.6667, 0.2442], ["H", 0.6667, 0.1667, 0.2442], ["H", 0.8333, 0.5, 0.2442], ["H", 0.0, 0.8333, 0.2442], ["H", 1.0, 0.3333, 0.2442], ["Zr", 0.3226, 0.6255, 0.6916], ["O", 0.0091, 0.9717, 0.9609], ["O", 0.0019, 0.8024, 0.6586], ["La", 0.9083, 0.4696, 0.6993], ["O", 0.0768, 0.1657, 0.8564], ["O", 0.9551, 0.6869, 0.7317], ["O", 0.5988, 0.0524, 0.6529], ["O", 0.2493, 0.8665, 0.9664], ["N", 0.4994, 0.8143, 0.6975], ["O", 0.2508, 0.9233, 0.7639], ["Zr", 0.3258, 0.627, 0.8757], ["La", 0.7857, 0.3418, 0.8064], ["O", 0.7147, 0.7344, 0.6519], ["N", 0.0676, 0.549, 0.8039], ["La", 0.4776, 0.3616, 0.8116], ["O", 0.9985, 0.7585, 0.8344], ["La", 0.8293, 0.7428, 0.6905], ["La", 0.5485, 0.8024, 0.6358], ["O", 0.3413, 0.5827, 0.6522], ["N", 0.2649, 0.762, 0.8464], ["O", 0.4105, 0.3036, 0.6507], ["O", 0.8715, 0.674, 0.6067], ["La", 0.3514, 0.9491, 0.8824], ["O", 0.9439, 0.112, 0.6479], ["La", 0.9313, 0.9134, 0.6263], ["La", 0.6805, 0.5068, 0.632], ["N", 0.8072, 0.7574, 0.9038], ["O", 0.1202, 0.4816, 0.8688], ["N", 0.4742, 0.6781, 0.846], ["La", 0.0546, 0.7847, 0.9406], ["N", 0.0586, 0.4119, 0.73], ["O", 0.1391, 0.8997, 0.9009], ["La", 0.4433, 0.3149, 0.6999], ["N", 0.4651, 0.1824, 0.9035], ["O", 0.2686, 0.3709, 0.7985], ["La", 0.0969, 0.6112, 0.7565], ["O", 0.7766, 0.7783, 0.7656], ["N", 0.4101, 0.5218, 0.8999], ["La", 0.9964, 0.9204, 0.869], ["O", 0.4785, 0.3394, 0.7512], ["La", 0.6304, 0.9332, 0.8323], ["O", 0.4915, 0.1258, 0.7052], ["La", 0.0415, 0.1592, 0.809], ["O", 0.6135, 0.8213, 0.9616], ["La", 0.2363, 0.3684, 0.7482], ["Zr", 0.6488, 0.292, 0.876], ["La", 0.822, 0.935, 0.9341], ["N", 0.8073, 0.3676, 0.757], ["O", 0.6482, 0.0444, 0.7403], ["La", 0.5974, 0.1483, 0.9376], ["O", 0.8433, 0.165, 0.8208], ["O", 0.6863, 0.4969, 0.701], ["La", 0.3964, 0.612, 0.9414], ["O", 0.828, 0.6709, 0.9631], ["O", 0.8644, 0.4647, 0.6537], ["La", 0.8322, 0.2589, 0.6328], ["O", 0.1781, 0.3191, 0.6058], ["O", 0.9041, 0.9535, 0.7103], ["N", 0.4992, 0.5319, 0.6092], ["N", 0.4011, 0.8657, 0.6035], ["La", 0.6789, 0.5093, 0.9339], ["La", 0.3249, 0.2658, 0.8836], ["La", 0.2362, 0.925, 0.8137], ["O", 0.2588, 0.054, 0.8507], ["Zr", 0.6096, 0.0437, 0.6953], ["O", 0.9918, 0.1654, 0.7612], ["O", 0.3497, 0.4686, 0.7052], ["Zr", 0.8665, 0.2323, 0.7416], ["O", 0.8125, 0.1655, 0.9616], ["La", 0.074, 0.6604, 0.6365], ["O", 0.5117, 0.1755, 0.8009], ["La", 0.0184, 0.165, 0.6904], ["O", 0.5081, 0.5065, 0.9625], ["La", 0.9781, 0.3496, 0.9358], ["N", 0.7103, 0.5423, 0.8019], ["O", 0.6212, 0.0972, 0.8657], ["La", 0.6376, 0.6302, 0.867], ["N", 0.821, 0.2074, 0.6979], ["Zr", 0.3332, 0.4162, 0.631], ["O", 0.0086, 0.5434, 0.9614], ["O", 0.516, 0.8458, 0.7922], ["La", 0.0481, 0.952, 0.7466], ["La", 0.4764, 0.1144, 0.7555], ["O", 0.9234, 0.1438, 0.909], ["O", 0.187, 0.4022, 0.9612], ["La", 0.5768, 0.811, 0.7504], ["La", 0.9211, 0.248, 0.8682], ["O", 0.7222, 0.8878, 0.6045], ["O", 0.6284, 0.319, 0.965], ["N", 0.7651, 0.3382, 0.9125], ["Zr", 0.0443, 0.5966, 0.8426], ["O", 0.141, 0.6232, 0.6815], ["N", 0.6367, 0.2744, 0.6109], ["N", 0.1709, 0.0049, 0.5962], ["N", 0.845, 0.4138, 0.8514], ["La", 0.7149, 0.531, 0.7524], ["La", 0.3259, 0.6201, 0.8072], ["O", 0.3327, 0.6248, 0.7567], ["O", 0.3595, 0.7585, 0.9073], ["O", 0.997, 0.467, 0.6077], ["O", 0.2012, 0.166, 0.7203], ["Zr", 0.845, 0.7609, 0.8062], ["La", 0.4357, 0.09, 0.6281], ["N", 0.792, 0.8491, 0.8357], ["O", 0.042, 0.9514, 0.7948], ["N", 0.5321, 0.3807, 0.8592]]}, "structure_after_r2scan": {"lattice_angstrom": [[9.567, 5.524, 0.0], [-9.567, 5.524, 0.0], [0.0, 0.0, 49.343]], "sites_fractional": [["Ga", 0.9944, 0.4923, 0.5703], ["Ga", 0.1773, 0.8523, 0.5717], ["Ga", 0.0294, 0.0028, 0.5672], ["Ga", 0.1691, 0.3363, 0.5681], ["Ga", 0.337, 0.6903, 0.571], ["Ga", 0.3197, 0.1532, 0.5683], ["Ga", 0.495, 0.5035, 0.5711], ["Ga", 0.6767, 0.8349, 0.5684], ["Ga", 0.4905, 0.9778, 0.5697], ["Ga", 0.6533, 0.3137, 0.5725], ["Ga", 0.8343, 0.6572, 0.5688], ["Ga", 0.8368, 0.1615, 0.5605], ["N", 0.1599, 0.6689, 0.558], ["N", 0.3427, 0.0021, 0.5538], ["N", 0.172, 0.1756, 0.553], ["N", 0.3313, 0.5113, 0.5572], ["N", 0.5114, 0.8304, 0.5539], ["N", 0.493, 0.3297, 0.5581], ["N", 0.6687, 0.6632, 0.5566], ["N", 0.85, 0.9998, 0.5558], ["N", 0.6632, 0.1533, 0.5566], ["N", 0.8234, 0.4841, 0.5569], ["N", 0.9979, 0.8241, 0.5548], ["N", 0.0015, 0.3324, 0.5549], ["Ga", 0.1658, 0.6678, 0.5176], ["Ga", 0.334, 0.9999, 0.5155], ["Ga", 0.1677, 0.1681, 0.5147], ["Ga", 0.3342, 0.5031, 0.5173], ["Ga", 0.5008, 0.8327, 0.5155], ["Ga", 0.4987, 0.3331, 0.5177], ["Ga", 0.6667, 0.6654, 0.5169], ["Ga", 0.8354, 0.9974, 0.5154], ["Ga", 0.6632, 0.1651, 0.5161], ["Ga", 0.8317, 0.4974, 0.5172], ["Ga", 0.9997, 0.831, 0.516], ["Ga", 0.0027, 0.3359, 0.5152], ["N", 0.0, 0.5, 0.503], ["N", 0.1667, 0.8333, 0.503], ["N", 0.0, 0.0, 0.503], ["N", 0.1667, 0.3333, 0.503], ["N", 0.3333, 0.6667, 0.503], ["N", 0.3333, 0.1667, 0.503], ["N", 0.5, 0.5, 0.503], ["N", 0.6667, 0.8333, 0.503], ["N", 0.5, 0.0, 0.503], ["N", 0.6667, 0.3333, 0.503], ["N", 0.8333, 0.6667, 0.503], ["N", 0.8333, 0.1667, 0.503], ["Ga", 0.0, 0.5, 0.4634], ["Ga", 0.1667, 0.8333, 0.4634], ["Ga", 0.0, 0.0, 0.4634], ["Ga", 0.1667, 0.3333, 0.4634], ["Ga", 0.3333, 0.6667, 0.4634], ["Ga", 0.3333, 0.1667, 0.4634], ["Ga", 0.5, 0.5, 0.4634], ["Ga", 0.6667, 0.8333, 0.4634], ["Ga", 0.5, 0.0, 0.4634], ["Ga", 0.6667, 0.3333, 0.4634], ["Ga", 0.8333, 0.6667, 0.4634], ["Ga", 0.8333, 0.1667, 0.4634], ["N", 0.1667, 0.6667, 0.4504], ["N", 0.3333, 1.0, 0.4504], ["N", 0.1667, 0.1667, 0.4504], ["N", 0.3333, 0.5, 0.4504], ["N", 0.5, 0.8333, 0.4504], ["N", 0.5, 0.3333, 0.4504], ["N", 0.6667, 0.6667, 0.4504], ["N", 0.8333, 1.0, 0.4504], ["N", 0.6667, 0.1667, 0.4504], ["N", 0.8333, 0.5, 0.4504], ["N", 0.0, 0.8333, 0.4504], ["N", 1.0, 0.3333, 0.4504], ["Ga", 0.1667, 0.6667, 0.4107], ["Ga", 0.3333, 1.0, 0.4107], ["Ga", 0.1667, 0.1667, 0.4107], ["Ga", 0.3333, 0.5, 0.4107], ["Ga", 0.5, 0.8333, 0.4107], ["Ga", 0.5, 0.3333, 0.4107], ["Ga", 0.6667, 0.6667, 0.4107], ["Ga", 0.8333, 1.0, 0.4107], ["Ga", 0.6667, 0.1667, 0.4107], ["Ga", 0.8333, 0.5, 0.4107], ["Ga", 0.0, 0.8333, 0.4107], ["Ga", 1.0, 0.3333, 0.4107], ["N", 0.0, 0.5, 0.3977], ["N", 0.1667, 0.8333, 0.3977], ["N", 0.0, 0.0, 0.3977], ["N", 0.1667, 0.3333, 0.3977], ["N", 0.3333, 0.6667, 0.3977], ["N", 0.3333, 0.1667, 0.3977], ["N", 0.5, 0.5, 0.3977], ["N", 0.6667, 0.8333, 0.3977], ["N", 0.5, 0.0, 0.3977], ["N", 0.6667, 0.3333, 0.3977], ["N", 0.8333, 0.6667, 0.3977], ["N", 0.8333, 0.1667, 0.3977], ["Ga", 0.0, 0.5, 0.3581], ["Ga", 0.1667, 0.8333, 0.3581], ["Ga", 0.0, 0.0, 0.3581], ["Ga", 0.1667, 0.3333, 0.3581], ["Ga", 0.3333, 0.6667, 0.3581], ["Ga", 0.3333, 0.1667, 0.3581], ["Ga", 0.5, 0.5, 0.3581], ["Ga", 0.6667, 0.8333, 0.3581], ["Ga", 0.5, 0.0, 0.3581], ["Ga", 0.6667, 0.3333, 0.3581], ["Ga", 0.8333, 0.6667, 0.3581], ["Ga", 0.8333, 0.1667, 0.3581], ["N", 0.1667, 0.6667, 0.3451], ["N", 0.3333, 1.0, 0.3451], ["N", 0.1667, 0.1667, 0.3451], ["N", 0.3333, 0.5, 0.3451], ["N", 0.5, 0.8333, 0.3451], ["N", 0.5, 0.3333, 0.3451], ["N", 0.6667, 0.6667, 0.3451], ["N", 0.8333, 1.0, 0.3451], ["N", 0.6667, 0.1667, 0.3451], ["N", 0.8333, 0.5, 0.3451], ["N", 0.0, 0.8333, 0.3451], ["N", 1.0, 0.3333, 0.3451], ["H", 0.3333, 1.0, 0.3244], ["H", 0.1667, 0.1667, 0.3244], ["H", 0.3333, 0.5, 0.3244], ["H", 0.5, 0.8333, 0.3244], ["H", 0.6667, 0.6667, 0.3244], ["H", 0.6667, 0.1667, 0.3244], ["H", 0.8333, 0.5, 0.3244], ["H", 0.0, 0.8333, 0.3244], ["H", 1.0, 0.3333, 0.3244], ["Ga", 0.9962, 0.5043, 0.9967], ["Ga", 0.1769, 0.8392, 0.0006], ["Ga", 0.0005, 0.9952, 0.9968], ["Ga", 0.165, 0.3427, 0.9962], ["Ga", 0.3293, 0.6668, 0.0062], ["Ga", 0.3339, 0.1744, 0.0059], ["Ga", 0.5041, 0.5044, 0.9984], ["Ga", 0.6592, 0.831, 0.9973], ["Ga", 0.4968, 0.0015, 0.006], ["Ga", 0.6628, 0.3335, 1.0], ["Ga", 0.8321, 0.6683, 0.9993], ["Ga", 0.8318, 0.1662, 0.9984], ["N", 0.1631, 0.6658, 0.0137], ["N", 0.3355, 0.0091, 0.0152], ["N", 0.1636, 0.1715, 0.0108], ["N", 0.3348, 0.5017, 0.0127], ["N", 0.4967, 0.835, 0.014], ["N", 0.4994, 0.339, 0.0142], ["N", 0.6663, 0.671, 0.0128], ["N", 0.832, 0.9974, 0.011], ["N", 0.6656, 0.1668, 0.0134], ["N", 0.8298, 0.4994, 0.0126], ["N", 0.0051, 0.8335, 0.0126], ["N", 0.9976, 0.3366, 0.0116], ["Ga", 0.1637, 0.6654, 0.0531], ["Ga", 0.3324, 0.0002, 0.0546], ["Ga", 0.1633, 0.1671, 0.052], ["Ga", 0.3335, 0.4979, 0.0526], ["Ga", 0.5015, 0.8333, 0.0539], ["Ga", 0.5017, 0.3358, 0.0534], ["Ga", 0.6671, 0.6674, 0.0519], ["Ga", 0.8332, 0.9994, 0.051], ["Ga", 0.6689, 0.1686, 0.053], ["Ga", 0.8338, 0.5007, 0.0518], ["Ga", 0.9996, 0.8331, 0.0519], ["Ga", 0.9997, 0.3345, 0.0511], ["N", 0.0, 0.5, 0.0656], ["N", 0.1667, 0.8333, 0.0656], ["N", 0.0, 0.0, 0.0656], ["N", 0.1667, 0.3333, 0.0656], ["N", 0.3333, 0.6667, 0.0656], ["N", 0.3333, 0.1667, 0.0656], ["N", 0.5, 0.5, 0.0656], ["N", 0.6667, 0.8333, 0.0656], ["N", 0.5, 0.0, 0.0656], ["N", 0.6667, 0.3333, 0.0656], ["N", 0.8333, 0.6667, 0.0656], ["N", 0.8333, 0.1667, 0.0656], ["Ga", 0.0, 0.5, 0.1053], ["Ga", 0.1667, 0.8333, 0.1053], ["Ga", 0.0, 0.0, 0.1053], ["Ga", 0.1667, 0.3333, 0.1053], ["Ga", 0.3333, 0.6667, 0.1053], ["Ga", 0.3333, 0.1667, 0.1053], ["Ga", 0.5, 0.5, 0.1053], ["Ga", 0.6667, 0.8333, 0.1053], ["Ga", 0.5, 0.0, 0.1053], ["Ga", 0.6667, 0.3333, 0.1053], ["Ga", 0.8333, 0.6667, 0.1053], ["Ga", 0.8333, 0.1667, 0.1053], ["N", 0.1667, 0.6667, 0.1182], ["N", 0.3333, 1.0, 0.1182], ["N", 0.1667, 0.1667, 0.1182], ["N", 0.3333, 0.5, 0.1182], ["N", 0.5, 0.8333, 0.1182], ["N", 0.5, 0.3333, 0.1182], ["N", 0.6667, 0.6667, 0.1182], ["N", 0.8333, 1.0, 0.1182], ["N", 0.6667, 0.1667, 0.1182], ["N", 0.8333, 0.5, 0.1182], ["N", 0.0, 0.8333, 0.1182], ["N", 1.0, 0.3333, 0.1182], ["Ga", 0.1667, 0.6667, 0.1579], ["Ga", 0.3333, 1.0, 0.1579], ["Ga", 0.1667, 0.1667, 0.1579], ["Ga", 0.3333, 0.5, 0.1579], ["Ga", 0.5, 0.8333, 0.1579], ["Ga", 0.5, 0.3333, 0.1579], ["Ga", 0.6667, 0.6667, 0.1579], ["Ga", 0.8333, 1.0, 0.1579], ["Ga", 0.6667, 0.1667, 0.1579], ["Ga", 0.8333, 0.5, 0.1579], ["Ga", 0.0, 0.8333, 0.1579], ["Ga", 1.0, 0.3333, 0.1579], ["N", 0.0, 0.5, 0.1709], ["N", 0.1667, 0.8333, 0.1709], ["N", 0.0, 0.0, 0.1709], ["N", 0.1667, 0.3333, 0.1709], ["N", 0.3333, 0.6667, 0.1709], ["N", 0.3333, 0.1667, 0.1709], ["N", 0.5, 0.5, 0.1709], ["N", 0.6667, 0.8333, 0.1709], ["N", 0.5, 0.0, 0.1709], ["N", 0.6667, 0.3333, 0.1709], ["N", 0.8333, 0.6667, 0.1709], ["N", 0.8333, 0.1667, 0.1709], ["Ga", 0.0, 0.5, 0.2105], ["Ga", 0.1667, 0.8333, 0.2105], ["Ga", 0.0, 0.0, 0.2105], ["Ga", 0.1667, 0.3333, 0.2105], ["Ga", 0.3333, 0.6667, 0.2105], ["Ga", 0.3333, 0.1667, 0.2105], ["Ga", 0.5, 0.5, 0.2105], ["Ga", 0.6667, 0.8333, 0.2105], ["Ga", 0.5, 0.0, 0.2105], ["Ga", 0.6667, 0.3333, 0.2105], ["Ga", 0.8333, 0.6667, 0.2105], ["Ga", 0.8333, 0.1667, 0.2105], ["N", 0.1667, 0.6667, 0.2235], ["N", 0.3333, 1.0, 0.2235], ["N", 0.1667, 0.1667, 0.2235], ["N", 0.3333, 0.5, 0.2235], ["N", 0.5, 0.8333, 0.2235], ["N", 0.5, 0.3333, 0.2235], ["N", 0.6667, 0.6667, 0.2235], ["N", 0.8333, 1.0, 0.2235], ["N", 0.6667, 0.1667, 0.2235], ["N", 0.8333, 0.5, 0.2235], ["N", 0.0, 0.8333, 0.2235], ["N", 1.0, 0.3333, 0.2235], ["H", 0.3333, 1.0, 0.2442], ["H", 0.1667, 0.1667, 0.2442], ["H", 0.3333, 0.5, 0.2442], ["H", 0.5, 0.8333, 0.2442], ["H", 0.6667, 0.6667, 0.2442], ["H", 0.6667, 0.1667, 0.2442], ["H", 0.8333, 0.5, 0.2442], ["H", 0.0, 0.8333, 0.2442], ["H", 1.0, 0.3333, 0.2442], ["Zr", 0.2879, 0.5869, 0.6915], ["O", 0.0081, 0.9694, 0.9607], ["O", 0.9696, 0.7682, 0.6587], ["La", 0.8732, 0.4354, 0.6977], ["O", 0.0378, 0.1212, 0.8557], ["O", 0.9189, 0.6574, 0.7309], ["O", 0.5737, 0.0179, 0.6512], ["O", 0.2489, 0.8657, 0.9667], ["N", 0.4696, 0.7779, 0.6961], ["O", 0.2199, 0.8987, 0.7621], ["Zr", 0.2846, 0.5946, 0.8743], ["La", 0.7548, 0.3012, 0.804], ["O", 0.6923, 0.7161, 0.6508], ["N", 0.0363, 0.5175, 0.8023], ["La", 0.4432, 0.3184, 0.8123], ["O", 0.9573, 0.7144, 0.8335], ["La", 0.7951, 0.715, 0.6908], ["La", 0.5243, 0.7754, 0.636], ["O", 0.3102, 0.5619, 0.6507], ["N", 0.2264, 0.7205, 0.8467], ["O", 0.3949, 0.2811, 0.6482], ["O", 0.8521, 0.6558, 0.6065], ["La", 0.3272, 0.9229, 0.8805], ["O", 0.9288, 0.0959, 0.6462], ["La", 0.9062, 0.8852, 0.6269], ["La", 0.6603, 0.4797, 0.633], ["N", 0.7764, 0.7301, 0.9036], ["O", 0.0801, 0.4426, 0.8693], ["N", 0.4326, 0.6362, 0.8445], ["La", 0.0549, 0.7812, 0.9404], ["N", 0.0326, 0.3676, 0.726], ["O", 0.1181, 0.8877, 0.9003], ["La", 0.4141, 0.2781, 0.6977], ["N", 0.4429, 0.1525, 0.9033], ["O", 0.2363, 0.3278, 0.797], ["La", 0.0513, 0.5597, 0.7544], ["O", 0.7279, 0.7348, 0.7646], ["N", 0.3764, 0.4922, 0.8992], ["La", 0.9623, 0.8808, 0.8673], ["O", 0.4476, 0.3047, 0.7472], ["La", 0.5926, 0.8964, 0.8306], ["O", 0.4578, 0.0868, 0.7019], ["La", 0.0075, 0.1156, 0.8079], ["O", 0.6063, 0.8191, 0.9619], ["La", 0.211, 0.329, 0.7472], ["Zr", 0.6227, 0.2645, 0.875], ["La", 0.81, 0.9156, 0.9341], ["N", 0.7939, 0.3446, 0.7538], ["O", 0.6189, 0.0135, 0.7381], ["La", 0.5835, 0.1328, 0.9363], ["O", 0.8081, 0.1231, 0.8193], ["O", 0.6561, 0.4638, 0.6965], ["La", 0.3798, 0.5929, 0.9392], ["O", 0.8267, 0.6705, 0.9627], ["O", 0.8376, 0.4296, 0.6521], ["La", 0.8017, 0.2158, 0.6348], ["O", 0.1665, 0.3071, 0.6047], ["O", 0.8772, 0.9303, 0.7087], ["N", 0.4826, 0.5177, 0.6094], ["N", 0.3743, 0.8427, 0.6006], ["La", 0.6769, 0.5024, 0.9331], ["La", 0.2973, 0.2333, 0.885], ["La", 0.1956, 0.8748, 0.8116], ["O", 0.2344, 0.0176, 0.8467], ["Zr", 0.58, 0.0083, 0.6941], ["O", 0.964, 0.1324, 0.7601], ["O", 0.3065, 0.4181, 0.6997], ["Zr", 0.8415, 0.1992, 0.7394], ["O", 0.8094, 0.1649, 0.962], ["La", 0.0532, 0.6306, 0.6369], ["O", 0.4924, 0.1474, 0.798], ["La", 0.0012, 0.1451, 0.6901], ["O", 0.504, 0.5012, 0.9619], ["La", 0.9635, 0.3371, 0.9334], ["N", 0.6738, 0.4989, 0.7999], ["O", 0.5935, 0.0669, 0.8649], ["La", 0.5961, 0.5966, 0.8669], ["N", 0.791, 0.1777, 0.6946], ["Zr", 0.3149, 0.398, 0.6309], ["O", 0.9997, 0.5347, 0.9603], ["O", 0.4678, 0.8121, 0.7912], ["La", 0.0186, 0.9161, 0.745], ["La", 0.442, 0.0779, 0.7535], ["O", 0.8885, 0.1194, 0.9096], ["O", 0.174, 0.3913, 0.9608], ["La", 0.5405, 0.777, 0.7498], ["La", 0.8844, 0.2073, 0.8667], ["O", 0.706, 0.8792, 0.6047], ["O", 0.6119, 0.304, 0.9649], ["N", 0.7459, 0.3205, 0.9113], ["Zr", 0.0056, 0.556, 0.8417], ["O", 0.1108, 0.5915, 0.6815], ["N", 0.6083, 0.2494, 0.6094], ["N", 0.1719, 0.0024, 0.5963], ["N", 0.8091, 0.3748, 0.849], ["La", 0.6803, 0.4956, 0.7515], ["La", 0.2884, 0.5786, 0.8058], ["O", 0.3032, 0.5829, 0.7535], ["O", 0.3247, 0.7281, 0.906], ["O", 0.9845, 0.453, 0.6066], ["O", 0.1728, 0.1266, 0.7191], ["Zr", 0.8042, 0.7188, 0.8049], ["La", 0.4075, 0.0672, 0.6276], ["N", 0.7518, 0.8076, 0.8341], ["O", 0.0007, 0.9048, 0.7932], ["N", 0.4993, 0.3472, 0.8596]]}, "definitions": "The barrier for holes is the channel's valence edge less the insulator's, and that for electrons is the insulator's conduction edge less the channel's. By our own rule, the glass's valence edge passes over one filled level for every 20 anions, which in oxides usually puts it 0.2 to 0.7 eV under the highest, and with nitrogen can put it further. Its conduction edge passes over up to as many empty levels that are spread over fewer than ten atoms.", "run_times": ["r²SCAN and HSE06 on the channel's crystal (4 atoms): 11 s on 16 vCPUs (Intel Xeon).", "melt, quench and vibrations of the glass with PET-MAD, 6 runs (96 atoms): 1,643 to 3,954 s each on 4 vCPUs (AMD EPYC).", "r²SCAN relaxation of the glass in the DFT code, 6 runs (96 atoms): 347 to 2,919 s each on 16 vCPUs (AMD EPYC, Intel Xeon).", "levels of the glass in the DFT code, once with HSE06 and twice with dielectric-dependent PBE0, 6 runs (96 atoms): 234 to 746 s each on 16 vCPUs (AMD EPYC, Intel Xeon).", "melt and quench of the insulator on the channel with PET-MAD, 10 runs (274 atoms): 564 to 1,805 s each on 16 vCPUs (AMD EPYC, Intel Xeon).", "r²SCAN relaxation of the stack in the DFT code, 10 runs (364 atoms): 614 to 1,422 s each on 16 vCPUs (AMD EPYC, Intel Xeon)."]}